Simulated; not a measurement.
{"formula": "CsCuZrTeS2", "space_group": "Cmcm", "property": "optical response and colour of a metal", "method": {"name": "r²SCAN+rVV10", "program": "dft", "known_error": "In our tests on 21 metals, its reflectance near 633 nm missed the measured one by 4 percentage points in the median, but by 19 to 28 in copper, TiN and AuAl₂, and in an earlier test by 38 in VN."}, "notes": ["The spectrum is that of independent particles, without local fields or spin–orbit coupling. The free electrons' damping isn't calculated, but taken as 0.1 eV. The transitions between bands are smeared by 0.1 eV, and their lifetimes, which would smooth peaks and dips, are left out.", "A reflectance is a flat surface's at normal incidence, and the colour is that of its mirror reflection in daylight. They and ε are means over polarisations. The film is free-standing and has that mean ε, and the sunlight is AM1.5G. The sphere is far smaller than the wavelength, and a value for a range is a mean over photon energy. The dip is the lowest clear local minimum from 390 to 750 nm, and its place is only rough.", "The remaining notes are on the crystal's structure and ground state.", "r²SCAN+rVV10 puts Cu's and Ag's filled d levels too high, so such a compound's gap is typically 0.6 to 1.1 eV too narrow, and can close."], "caution": "Some of these results are doubtful; see the notes after them.", "structure": {"cell": {"a": 3.852, "b": 16.588, "c": 10.397}, "sites": [["Cs", "4c", 0, 0.2255, 0.25], ["Cu", "4c", 0, 0.5237, 0.25], ["Zr", "4a", 0, 0, 0], ["Te", "4c", 0, 0.9191, 0.25], ["S", "8f", 0, 0.403, 0.5653]], "relaxed_in": "r²SCAN+rVV10", "starting_structure": "a calculated one from the Open Quantum Materials Database"}, "values": {"unscreened_plasma_energy_of_free_electrons_eV": null, "polarisation_of_plasmon_and_onset": "none, as they are those of the mean ε", "lowest_plasmon_eV": null, "interband_onset_eV": null, "reflectance_percent": {"450 nm": 38, "550 nm": 32, "633 nm": 36, "650 nm": 36}, "permittivity_at_633_nm": {"ε1": 7.6, "ε2": 8.5}, "dip_in_reflectance": {"wavelength_nm": 570, "reflectance_percent": 31}, "interband_ε2": {"0.5 eV": 0.6, "0.75 eV": 0.74, "1 eV": 1.7, "1.25 eV": 1.5, "1.5 eV": 1.9, "2 eV": 7.6, "3 eV": 4.5, "5 eV": 5.5}, "colour_CIELAB": {"L*": 64, "a*": 4, "b*": -3, "C*": 5}, "sunlight_absorbed_by_an_opaque_piece_percent": 70, "daylight_through_a_10_nm_film_percent": 48, "width_of_hyperbolic_range_eV": 0.0, "absorption_of_a_small_sphere_in_water_um2_per_um3": {"400 to 700 nm": 13, "700 to 1350 nm": 1.1}, "mean_interband_ε2_from_800_to_2500_nm": 1.3}, "ground_state": {"method": "r²SCAN+rVV10", "program": "dft", "energy_above_hull_meV_per_atom": 44, "magnetic_order": "none"}, "notes_on_the_results": {"notes": ["In this method it is a semimetal, whose few free carriers depend on how the Fermi level is smeared. Their plasma energy comes out about 0.2 eV (0.4 along a, 0.0 along b and 0.2 along c), which is too rough to count as a value, and the plasmon gets none either.", "Up to 8 eV, the mean ε₂ of the transitions between bands has local peaks of 9.4 at 1.9 eV, 10 at 2.6 eV and 9.0 at 5.7 eV. It is already over 1 at 0.3 eV, the lowest energy that is looked at, so no onset is given. But it falls under 1 higher up. Counting only energies below 5 eV, it stays there longest from 0.35 eV, and that stretch ends at 0.79 eV.", "At 633 nm, by axis, ε is 12 + 4.5i along a, 8.6 + 1.3i along b and 2.7 + 20i along c. Depending on the polarisation, it reflects 32% along a, 24% along b and 51% along c, a contrast of 27 points.", "Between 0.5 and 5 eV, a small sphere of it in water absorbs with its most prominent peak at 2.92 eV, where its cross-section for each volume is 29 μm² per μm³ and ε is −1.8 + 5.8i for the polarisation that absorbs most. The sphere's plasmon needs ε₁ near −3.5 and a small ε₂.", "From 6.08 eV to 6.45 eV, ε₁ is negative for one polarisation and positive for another, and that is the widest of several such stretches. But to count as hyperbolic it has to be larger in size than ε₂ in both, and no such range is 0.05 eV wide. Within that stretch it comes nearest at 6.24 eV, where ε is −1.6 + 6.2i along a, 2.4 + 6.3i along b and 0.53 + 4.8i along c."]}, "run_times": {"this_property": ["r²SCAN+rVV10 single point with independent-particle optics (12 atoms, 240 k-points, 120-point k-mesh for the optics, 169 bands, k·p interpolation between the k-points): 53 s on 16 vCPUs (Intel Xeon)."]}}